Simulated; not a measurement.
{"formula": "CuIn3Ga3Ge2", "space_group": "P-62m", "property": "electric field gradients and quadrupole couplings", "method": {"name": "r²SCAN", "program": "dft", "known_error": "In our tests on 74 crystals, 83 quadrupole couplings of various elements lay typically 10% from the measured ones, and within 25% four times in five, though small ones can be far off."}, "notes": ["Spin–orbit coupling is left out, which can move the gradients at and beside In. In our tests it moved some heavy elements' by next to nothing, and Bi's in Bi₂Se₃ by over half."], "caution": "Some of these results are doubtful; see the notes after them.", "structure": {"cell": {"a": 7.087, "c": 4.118}, "sites": [["Cu", "1a", 0, 0, 0], ["In", "3f", 0.3864, 0, 0], ["Ga", "3g", 0.7625, 0, 0.5], ["Ge", "2d", "1/3", "2/3", 0.5]], "relaxed_in": "r²SCAN", "starting_structure": "a calculated one from the Alexandria database"}, "values": {"sites": null}, "ground_state": {"method": "r²SCAN", "program": "dft", "energy_above_hull_meV_per_atom": 139, "magnetic_order": "none"}, "notes_on_the_results": {"notes": ["The gradients are for atoms at rest. Vzz is the tensor's principal value of largest size, in 10²¹ V/m², and η its asymmetry. C_Q is the size of eQVzz/h, for ⁶³Cu, which has spin 3/2 and Q = −220 mb (Stone, IAEA, INDC(NDS)-0833, 2021). None is given as a value, since a gradient at Cu didn't settle.", "The gradient at Cu didn't settle, since its Vzz of about +0.07 changes by 0.05 on a coarser mesh of k-points.", "Vzz at other sites: In −5.27, Ga −1.63, Ge +0.17. Vzz at Ge is unsure, since it changes much with the k-points.", "At another element's site that isn't called unsure, a coarser mesh of k-points may change the gradient by up to a quarter, or by 0.04 × 10²¹ V/m² where it is small."]}, "run_times": {"this_property": ["r²SCAN single point with electric field gradients (9 atoms, 2,880 k-points): 33 s on 16 vCPUs (Intel Xeon).", "r²SCAN single point with electric field gradients (9 atoms, 1,296 k-points): 64 s on 4 vCPUs (Intel Xeon).", "Together these used 13 vCPU-minutes."]}}